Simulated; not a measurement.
{"series": "A free film of Hf0.5Zr0.5O2 with faces that come from the fluorite cube's {110}, 8 layers of cations thick, at its crystal's own lattice, with 1 × (O replaced by NH) on each face of the cell", "what_changes": "the phase and its face", "about": "These values are gathered from the members' own records, and the series may have further members that aren't given here. A pair of members is compared in the methods that have both. The methods disagree on it if two put it in opposite orders, each by more than any stated margin, and it's otherwise too close to tell if one is within that margin. Signs are counted likewise. A percentage is null where the mean size is within the margin. Agreement between methods doesn't show that they're right.", "quantities": [{"quantity": "the mean surface energy of its two faces, against free NH3 and H2O at 0 K, in J/m²", "methods_and_checks": ["Single points, in VASP unless another code is named, on r²SCAN+rVV10 structures that the learned potential PET-MAD searched, at 0 K with static nuclei. One-shot HSE06 is HSE06's energy and levels on r²SCAN+rVV10's orbitals, without self-consistency. It hasn't been checked against measurements. A search with twice the effort, from another seed, found a lower form, by over 0.02 J/m², in 3 of 34 films with an ending or moved ions that keep their phase. The largest gain was 0.09 J/m², or 8% of their mean surface energy. The records give the forms so found, but a film with no such start may have missed as much."], "members": [{"member": "monoclinic (P2₁/c), (-101)", "r²SCAN+rVV10": 2.204, "r²SCAN": 1.988, "PBEsol": 1.852, "LDA": 2.061, "one-shot HSE06": 1.827, "HSE06": 1.822}, {"member": "monoclinic (P2₁/c), (011)", "r²SCAN+rVV10": 2.318, "r²SCAN": 2.111, "PBEsol": 1.97, "LDA": 2.179, "one-shot HSE06": 1.962, "HSE06": 1.961}, {"member": "monoclinic (P2₁/c), (110)", "r²SCAN+rVV10": 2.297, "r²SCAN": 2.082, "PBEsol": 1.905, "LDA": 2.087, "one-shot HSE06": 1.914, "HSE06": 1.91}, {"member": "polar orthorhombic (Pca2₁), (011)", "note": "A film that we count as having left this phase is 0.30 J/m² lower in r²SCAN+rVV10. Its faces have over 11 μC/cm² of uncancelled charge. Any faces with which it leaves its phase are passed over, so its faces needn't be those that it has at other thicknesses. The bare film that its change counts from is only metastable, 0.35 J/m² over one that has left the phase, in r²SCAN+rVV10."}, {"member": "polar orthorhombic (Pca2₁), (101)", "note": "A film that we count as having left this phase is 0.14 J/m² lower in r²SCAN+rVV10. Its faces have over 11 μC/cm² of uncancelled charge. Any faces with which it leaves its phase are passed over, so its faces needn't be those that it has at other thicknesses. The bare film that its change counts from is only metastable, 0.21 J/m² over one that has left the phase, in r²SCAN+rVV10."}, {"member": "polar orthorhombic (Pca2₁), (110)", "r²SCAN+rVV10": 2.465, "r²SCAN": 2.24, "PBEsol": 2.058, "LDA": 2.243, "one-shot HSE06": 2.07, "HSE06": 2.067}, {"member": "tetragonal (P4₂/nmc), (100)", "note": "A film that we count as having left this phase is 0.11 J/m² lower in r²SCAN+rVV10. Any faces with which it leaves its phase are passed over, so its faces needn't be those that it has at other thicknesses. The bare film that its change counts from is only metastable, 0.30 J/m² over one that has left the phase, in r²SCAN+rVV10.", "r²SCAN+rVV10": 2.228, "r²SCAN": 1.989, "PBEsol": 1.816, "LDA": 2.088, "one-shot HSE06": 1.824, "HSE06": 1.822}, {"member": "tetragonal (P4₂/nmc), (112)", "note": "A film that we count as having left this phase is 0.07 J/m² lower in r²SCAN+rVV10.", "r²SCAN+rVV10": 2.337, "r²SCAN": 2.096, "PBEsol": 1.918, "LDA": 2.184, "one-shot HSE06": 1.914, "HSE06": 1.912}], "agreement": {"margin": 0.02, "all methods": {"on_each_member's_sign": {"agree": 6, "disagree": 0}, "on_each_pair's_order": {"agree": 11, "disagree": 1, "too_close_to_tell": 3}}, "r²SCAN against r²SCAN+rVV10": {"on_each_member's_sign": {"agree": 6, "disagree": 0}, "on_each_pair's_order": {"agree": 12, "disagree": 0, "too_close_to_tell": 3}, "mean_difference": -0.224, "mean_absolute_difference_as_percent_of_the_mean_size": 9.7, "mean_absolute_difference_in_changes_between_members_as_percent_of_their_mean_size": 15.2}, "PBEsol against r²SCAN+rVV10": {"on_each_member's_sign": {"agree": 6, "disagree": 0}, "on_each_pair's_order": {"agree": 12, "disagree": 1, "too_close_to_tell": 2}, "mean_difference": -0.388, "mean_absolute_difference_as_percent_of_the_mean_size": 16.8, "mean_absolute_difference_in_changes_between_members_as_percent_of_their_mean_size": 33.3}, "LDA against r²SCAN+rVV10": {"on_each_member's_sign": {"agree": 6, "disagree": 0}, "on_each_pair's_order": {"agree": 13, "disagree": 0, "too_close_to_tell": 2}, "mean_difference": -0.168, "mean_absolute_difference_as_percent_of_the_mean_size": 7.3, "mean_absolute_difference_in_changes_between_members_as_percent_of_their_mean_size": 38.4}, "one-shot HSE06 against r²SCAN+rVV10": {"on_each_member's_sign": {"agree": 6, "disagree": 0}, "on_each_pair's_order": {"agree": 12, "disagree": 0, "too_close_to_tell": 3}, "mean_difference": -0.39, "mean_absolute_difference_as_percent_of_the_mean_size": 16.9, "mean_absolute_difference_in_changes_between_members_as_percent_of_their_mean_size": 25.9}, "HSE06 against r²SCAN+rVV10": {"on_each_member's_sign": {"agree": 6, "disagree": 0}, "on_each_pair's_order": {"agree": 12, "disagree": 0, "too_close_to_tell": 3}, "mean_difference": -0.393, "mean_absolute_difference_as_percent_of_the_mean_size": 17.0, "mean_absolute_difference_in_changes_between_members_as_percent_of_their_mean_size": 25.6}}}, {"quantity": "the film's energy over the compound's usual crystal, against free NH3 and H2O at 0 K, in meV per cation", "methods_and_checks": ["Single points, in VASP unless another code is named, on r²SCAN+rVV10 structures that the learned potential PET-MAD searched, at 0 K with static nuclei. One-shot HSE06 is HSE06's energy and levels on r²SCAN+rVV10's orbitals, without self-consistency. It hasn't been checked against measurements. A search with twice the effort, from another seed, found a lower form, by over 0.02 J/m², in 3 of 34 films with an ending or moved ions that keep their phase. The largest gain was 0.09 J/m², or 8% of their mean surface energy. The records give the forms so found, but a film with no such start may have missed as much."], "members": [{"member": "monoclinic (P2₁/c), (-101)", "r²SCAN+rVV10": 602.4, "r²SCAN": 543.3, "PBEsol": 506.2, "LDA": 563.4, "one-shot HSE06": 499.4, "HSE06": 498.0}, {"member": "monoclinic (P2₁/c), (011)", "r²SCAN+rVV10": 679.9, "r²SCAN": 619.2, "PBEsol": 577.8, "LDA": 639.0, "one-shot HSE06": 575.4, "HSE06": 575.1}, {"member": "monoclinic (P2₁/c), (110)", "r²SCAN+rVV10": 684.9, "r²SCAN": 620.8, "PBEsol": 567.9, "LDA": 622.2, "one-shot HSE06": 570.4, "HSE06": 569.2}, {"member": "polar orthorhombic (Pca2₁), (011)", "note": "A film that we count as having left this phase is 0.30 J/m² lower in r²SCAN+rVV10. Its faces have over 11 μC/cm² of uncancelled charge. Any faces with which it leaves its phase are passed over, so its faces needn't be those that it has at other thicknesses. The bare film that its change counts from is only metastable, 0.35 J/m² over one that has left the phase, in r²SCAN+rVV10.", "r²SCAN+rVV10": 768.7, "r²SCAN": 714.2, "PBEsol": 659.4, "LDA": 712.5, "one-shot HSE06": 671.9, "HSE06": 670.8}, {"member": "polar orthorhombic (Pca2₁), (101)", "note": "A film that we count as having left this phase is 0.14 J/m² lower in r²SCAN+rVV10. Its faces have over 11 μC/cm² of uncancelled charge. Any faces with which it leaves its phase are passed over, so its faces needn't be those that it has at other thicknesses. The bare film that its change counts from is only metastable, 0.21 J/m² over one that has left the phase, in r²SCAN+rVV10.", "r²SCAN+rVV10": 794.5, "r²SCAN": 741.7, "PBEsol": 688.5, "LDA": 740.0, "one-shot HSE06": 698.2, "HSE06": 696.5}, {"member": "polar orthorhombic (Pca2₁), (110)", "r²SCAN+rVV10": 747.4, "r²SCAN": 698.6, "PBEsol": 646.8, "LDA": 688.1, "one-shot HSE06": 661.1, "HSE06": 660.8}, {"member": "tetragonal (P4₂/nmc), (100)", "note": "A film that we count as having left this phase is 0.11 J/m² lower in r²SCAN+rVV10. Any faces with which it leaves its phase are passed over, so its faces needn't be those that it has at other thicknesses. The bare film that its change counts from is only metastable, 0.30 J/m² over one that has left the phase, in r²SCAN+rVV10.", "r²SCAN+rVV10": 739.2, "r²SCAN": 689.4, "PBEsol": 632.2, "LDA": 688.9, "one-shot HSE06": 653.4, "HSE06": 651.6}, {"member": "tetragonal (P4₂/nmc), (112)", "note": "A film that we count as having left this phase is 0.07 J/m² lower in r²SCAN+rVV10.", "r²SCAN+rVV10": 763.6, "r²SCAN": 713.6, "PBEsol": 655.5, "LDA": 709.6, "one-shot HSE06": 673.5, "HSE06": 671.9}], "agreement": {"margin": 3.0, "all methods": {"on_each_member's_sign": {"agree": 8, "disagree": 0}, "on_each_pair's_order": {"agree": 25, "disagree": 1, "too_close_to_tell": 2}}, "r²SCAN against r²SCAN+rVV10": {"on_each_member's_sign": {"agree": 8, "disagree": 0}, "on_each_pair's_order": {"agree": 26, "disagree": 0, "too_close_to_tell": 2}, "mean_difference": -55.0, "mean_absolute_difference_as_percent_of_the_mean_size": 7.6, "mean_absolute_difference_in_changes_between_members_as_percent_of_their_mean_size": 9.4}, "PBEsol against r²SCAN+rVV10": {"on_each_member's_sign": {"agree": 8, "disagree": 0}, "on_each_pair's_order": {"agree": 27, "disagree": 1}, "mean_difference": -106.0, "mean_absolute_difference_as_percent_of_the_mean_size": 14.6, "mean_absolute_difference_in_changes_between_members_as_percent_of_their_mean_size": 10.2}, "LDA against r²SCAN+rVV10": {"on_each_member's_sign": {"agree": 8, "disagree": 0}, "on_each_pair's_order": {"agree": 25, "disagree": 1, "too_close_to_tell": 2}, "mean_difference": -52.1, "mean_absolute_difference_as_percent_of_the_mean_size": 7.2, "mean_absolute_difference_in_changes_between_members_as_percent_of_their_mean_size": 13.6}, "one-shot HSE06 against r²SCAN+rVV10": {"on_each_member's_sign": {"agree": 8, "disagree": 0}, "on_each_pair's_order": {"agree": 26, "disagree": 1, "too_close_to_tell": 1}, "mean_difference": -97.2, "mean_absolute_difference_as_percent_of_the_mean_size": 13.4, "mean_absolute_difference_in_changes_between_members_as_percent_of_their_mean_size": 16.3}, "HSE06 against r²SCAN+rVV10": {"on_each_member's_sign": {"agree": 8, "disagree": 0}, "on_each_pair's_order": {"agree": 26, "disagree": 1, "too_close_to_tell": 1}, "mean_difference": -98.3, "mean_absolute_difference_as_percent_of_the_mean_size": 13.6, "mean_absolute_difference_in_changes_between_members_as_percent_of_their_mean_size": 16.1}}}, {"quantity": "the film's gap, in eV", "methods_and_checks": ["Single points, in VASP unless another code is named, on r²SCAN+rVV10 structures that the learned potential PET-MAD searched, at 0 K with static nuclei. One-shot HSE06 is HSE06's energy and levels on r²SCAN+rVV10's orbitals, without self-consistency. The crystals' ionisation energies in HSE06, one-shot or self-consistent, against 9 from photoemission on oxides and GaN: 7% off on average (our mark is 10%), and 3 are too large in size; the changes between them are 71% off (mark 50%), and 24 of 27 go the right way. This missed our marks. A search with twice the effort, from another seed, found a lower form, by over 0.02 J/m², in 3 of 34 films with an ending or moved ions that keep their phase. The largest gain was 0.09 J/m², or 8% of their mean surface energy. The records give the forms so found, but a film with no such start may have missed as much. With hydrogen on the faces, the levels depend on which of several nearly tied arrangements is lowest. In 33 of our first 94 watered films with several forms, those within 0.1 eV of each other differed by over 0.5 eV in the vacuum's step, and by up to 1.9 eV, or 30% of an ionisation energy. One-shot gaps are wider than self-consistent ones by 10% in TiO2, 32% in CeO2, and within 5% of them in our other compounds that had both."], "members": [{"member": "monoclinic (P2₁/c), (-101)", "r²SCAN+rVV10": 3.73, "one-shot HSE06": 4.78, "HSE06": 4.7}, {"member": "monoclinic (P2₁/c), (011)", "r²SCAN+rVV10": 4.08, "one-shot HSE06": 5.18, "HSE06": 5.09}, {"member": "monoclinic (P2₁/c), (110)", "r²SCAN+rVV10": 3.87, "one-shot HSE06": 4.88, "HSE06": 4.76}, {"member": "polar orthorhombic (Pca2₁), (011)", "note": "A film that we count as having left this phase is 0.30 J/m² lower in r²SCAN+rVV10. Its faces have over 11 μC/cm² of uncancelled charge. Any faces with which it leaves its phase are passed over, so its faces needn't be those that it has at other thicknesses. The bare film that its change counts from is only metastable, 0.35 J/m² over one that has left the phase, in r²SCAN+rVV10.", "r²SCAN+rVV10": 3.16, "one-shot HSE06": 4.27, "HSE06": 4.14}, {"member": "polar orthorhombic (Pca2₁), (101)", "note": "A film that we count as having left this phase is 0.14 J/m² lower in r²SCAN+rVV10. Its faces have over 11 μC/cm² of uncancelled charge. Any faces with which it leaves its phase are passed over, so its faces needn't be those that it has at other thicknesses. The bare film that its change counts from is only metastable, 0.21 J/m² over one that has left the phase, in r²SCAN+rVV10.", "r²SCAN+rVV10": 2.94, "one-shot HSE06": 4.04, "HSE06": 3.86}, {"member": "polar orthorhombic (Pca2₁), (110)", "r²SCAN+rVV10": 3.85, "one-shot HSE06": 4.9, "HSE06": 4.78}, {"member": "tetragonal (P4₂/nmc), (100)", "note": "A film that we count as having left this phase is 0.11 J/m² lower in r²SCAN+rVV10. Any faces with which it leaves its phase are passed over, so its faces needn't be those that it has at other thicknesses. The bare film that its change counts from is only metastable, 0.30 J/m² over one that has left the phase, in r²SCAN+rVV10.", "r²SCAN+rVV10": 3.96, "one-shot HSE06": 5.08, "HSE06": 4.95}, {"member": "tetragonal (P4₂/nmc), (112)", "note": "A film that we count as having left this phase is 0.07 J/m² lower in r²SCAN+rVV10.", "r²SCAN+rVV10": 4.14, "one-shot HSE06": 5.31, "HSE06": 5.21}], "agreement": {"margin": 0.05, "all methods": {"on_each_member's_sign": {"agree": 8, "disagree": 0}, "on_each_pair's_order": {"agree": 27, "disagree": 0, "too_close_to_tell": 1}}, "one-shot HSE06 against r²SCAN+rVV10": {"on_each_member's_sign": {"agree": 8, "disagree": 0}, "on_each_pair's_order": {"agree": 27, "disagree": 0, "too_close_to_tell": 1}, "mean_difference": 1.09, "mean_absolute_difference_as_percent_of_the_mean_size": 29.3, "mean_absolute_difference_in_changes_between_members_as_percent_of_their_mean_size": 12.0}, "HSE06 against r²SCAN+rVV10": {"on_each_member's_sign": {"agree": 8, "disagree": 0}, "on_each_pair's_order": {"agree": 27, "disagree": 0, "too_close_to_tell": 1}, "mean_difference": 0.97, "mean_absolute_difference_as_percent_of_the_mean_size": 26.1, "mean_absolute_difference_in_changes_between_members_as_percent_of_their_mean_size": 13.9}}}, {"quantity": "the crystal's ionisation energy through the film's faces, as their mean, in eV", "methods_and_checks": ["Single points, in VASP unless another code is named, on r²SCAN+rVV10 structures that the learned potential PET-MAD searched, at 0 K with static nuclei. One-shot HSE06 is HSE06's energy and levels on r²SCAN+rVV10's orbitals, without self-consistency. The crystals' ionisation energies in HSE06, one-shot or self-consistent, against 9 from photoemission on oxides and GaN: 7% off on average (our mark is 10%), and 3 are too large in size; the changes between them are 71% off (mark 50%), and 24 of 27 go the right way. This missed our marks. A search with twice the effort, from another seed, found a lower form, by over 0.02 J/m², in 3 of 34 films with an ending or moved ions that keep their phase. The largest gain was 0.09 J/m², or 8% of their mean surface energy. The records give the forms so found, but a film with no such start may have missed as much. With hydrogen on the faces, the levels depend on which of several nearly tied arrangements is lowest. In 33 of our first 94 watered films with several forms, those within 0.1 eV of each other differed by over 0.5 eV in the vacuum's step, and by up to 1.9 eV, or 30% of an ionisation energy. One-shot gaps are wider than self-consistent ones by 10% in TiO2, 32% in CeO2, and within 5% of them in our other compounds that had both."], "members": [{"member": "monoclinic (P2₁/c), (-101)", "r²SCAN+rVV10": 6.35, "one-shot HSE06": 7.08, "HSE06": 7.03}, {"member": "monoclinic (P2₁/c), (011)", "r²SCAN+rVV10": 6.36, "one-shot HSE06": 7.09, "HSE06": 7.0}, {"member": "monoclinic (P2₁/c), (110)", "r²SCAN+rVV10": 5.86, "one-shot HSE06": 6.59, "HSE06": 6.51}, {"member": "polar orthorhombic (Pca2₁), (011)", "note": "A film that we count as having left this phase is 0.30 J/m² lower in r²SCAN+rVV10. Its faces have over 11 μC/cm² of uncancelled charge. Any faces with which it leaves its phase are passed over, so its faces needn't be those that it has at other thicknesses. The bare film that its change counts from is only metastable, 0.35 J/m² over one that has left the phase, in r²SCAN+rVV10."}, {"member": "polar orthorhombic (Pca2₁), (101)", "note": "A film that we count as having left this phase is 0.14 J/m² lower in r²SCAN+rVV10. Its faces have over 11 μC/cm² of uncancelled charge. Any faces with which it leaves its phase are passed over, so its faces needn't be those that it has at other thicknesses. The bare film that its change counts from is only metastable, 0.21 J/m² over one that has left the phase, in r²SCAN+rVV10."}, {"member": "polar orthorhombic (Pca2₁), (110)", "r²SCAN+rVV10": 6.04, "one-shot HSE06": 6.8, "HSE06": 6.71}, {"member": "tetragonal (P4₂/nmc), (100)", "note": "A film that we count as having left this phase is 0.11 J/m² lower in r²SCAN+rVV10. Any faces with which it leaves its phase are passed over, so its faces needn't be those that it has at other thicknesses. The bare film that its change counts from is only metastable, 0.30 J/m² over one that has left the phase, in r²SCAN+rVV10.", "r²SCAN+rVV10": 6.52, "one-shot HSE06": 7.22, "HSE06": 7.13}, {"member": "tetragonal (P4₂/nmc), (112)", "note": "A film that we count as having left this phase is 0.07 J/m² lower in r²SCAN+rVV10.", "r²SCAN+rVV10": 6.59, "one-shot HSE06": 7.3, "HSE06": 7.21}], "agreement": {"margin": 0.05, "all methods": {"on_each_member's_sign": {"agree": 6, "disagree": 0}, "on_each_pair's_order": {"agree": 14, "disagree": 0, "too_close_to_tell": 1}}, "one-shot HSE06 against r²SCAN+rVV10": {"on_each_member's_sign": {"agree": 6, "disagree": 0}, "on_each_pair's_order": {"agree": 14, "disagree": 0, "too_close_to_tell": 1}, "mean_difference": 0.727, "mean_absolute_difference_as_percent_of_the_mean_size": 11.6, "mean_absolute_difference_in_changes_between_members_as_percent_of_their_mean_size": 7.1}, "HSE06 against r²SCAN+rVV10": {"on_each_member's_sign": {"agree": 6, "disagree": 0}, "on_each_pair's_order": {"agree": 14, "disagree": 0, "too_close_to_tell": 1}, "mean_difference": 0.645, "mean_absolute_difference_as_percent_of_the_mean_size": 10.3, "mean_absolute_difference_in_changes_between_members_as_percent_of_their_mean_size": 10.0}}}, {"quantity": "the energy of the change from the bare film, against free NH3 and H2O at 0 K, in eV for each (O replaced by NH)", "methods_and_checks": ["Single points, in VASP unless another code is named, on r²SCAN+rVV10 structures that the learned potential PET-MAD searched, at 0 K with static nuclei. One-shot HSE06 is HSE06's energy and levels on r²SCAN+rVV10's orbitals, without self-consistency. It hasn't been checked against measurements. A search with twice the effort, from another seed, found a lower form, by over 0.02 J/m², in 3 of 34 films with an ending or moved ions that keep their phase. The largest gain was 0.09 J/m², or 8% of their mean surface energy. The records give the forms so found, but a film with no such start may have missed as much."], "members": [{"member": "monoclinic (P2₁/c), (-101)", "r²SCAN+rVV10": 1.045, "r²SCAN": 1.006, "PBEsol": 0.982, "LDA": 1.056, "one-shot HSE06": 0.902, "HSE06": 0.899}, {"member": "monoclinic (P2₁/c), (011)", "r²SCAN+rVV10": 1.009, "r²SCAN": 1.044, "PBEsol": 0.965, "LDA": 0.99, "one-shot HSE06": 0.974, "HSE06": 0.977}, {"member": "monoclinic (P2₁/c), (110)", "r²SCAN+rVV10": 1.174, "r²SCAN": 1.208, "PBEsol": 1.084, "LDA": 1.068, "one-shot HSE06": 1.122, "HSE06": 1.122}, {"member": "polar orthorhombic (Pca2₁), (011)", "note": "A film that we count as having left this phase is 0.30 J/m² lower in r²SCAN+rVV10. Its faces have over 11 μC/cm² of uncancelled charge. Any faces with which it leaves its phase are passed over, so its faces needn't be those that it has at other thicknesses. The bare film that its change counts from is only metastable, 0.35 J/m² over one that has left the phase, in r²SCAN+rVV10.", "r²SCAN+rVV10": 1.08, "r²SCAN": 1.118, "PBEsol": 0.969, "LDA": 0.96, "one-shot HSE06": 1.02, "HSE06": 1.019}, {"member": "polar orthorhombic (Pca2₁), (101)", "note": "A film that we count as having left this phase is 0.14 J/m² lower in r²SCAN+rVV10. Its faces have over 11 μC/cm² of uncancelled charge. Any faces with which it leaves its phase are passed over, so its faces needn't be those that it has at other thicknesses. The bare film that its change counts from is only metastable, 0.21 J/m² over one that has left the phase, in r²SCAN+rVV10.", "r²SCAN+rVV10": 0.977, "r²SCAN": 1.015, "PBEsol": 0.859, "LDA": 0.851, "one-shot HSE06": 0.915, "HSE06": 0.915}, {"member": "polar orthorhombic (Pca2₁), (110)", "r²SCAN+rVV10": 1.155, "r²SCAN": 1.189, "PBEsol": 1.072, "LDA": 1.054, "one-shot HSE06": 1.097, "HSE06": 1.098}, {"member": "tetragonal (P4₂/nmc), (100)", "note": "A film that we count as having left this phase is 0.11 J/m² lower in r²SCAN+rVV10. Any faces with which it leaves its phase are passed over, so its faces needn't be those that it has at other thicknesses. The bare film that its change counts from is only metastable, 0.30 J/m² over one that has left the phase, in r²SCAN+rVV10.", "r²SCAN+rVV10": 0.756, "r²SCAN": 0.795, "PBEsol": 0.616, "LDA": 0.594, "one-shot HSE06": 0.65, "HSE06": 0.646}], "agreement": {"margin": 0.03, "all methods": {"on_each_member's_sign": {"agree": 7, "disagree": 0}, "on_each_pair's_order": {"agree": 13, "disagree": 2, "too_close_to_tell": 6}}, "r²SCAN against r²SCAN+rVV10": {"on_each_member's_sign": {"agree": 7, "disagree": 0}, "on_each_pair's_order": {"agree": 17, "disagree": 1, "too_close_to_tell": 3}, "mean_difference": 0.0256, "mean_absolute_difference_as_percent_of_the_mean_size": 3.6, "mean_absolute_difference_in_changes_between_members_as_percent_of_their_mean_size": 14.6}, "PBEsol against r²SCAN+rVV10": {"on_each_member's_sign": {"agree": 7, "disagree": 0}, "on_each_pair's_order": {"agree": 17, "disagree": 0, "too_close_to_tell": 4}, "mean_difference": -0.0927, "mean_absolute_difference_as_percent_of_the_mean_size": 9.0, "mean_absolute_difference_in_changes_between_members_as_percent_of_their_mean_size": 25.3}, "LDA against r²SCAN+rVV10": {"on_each_member's_sign": {"agree": 7, "disagree": 0}, "on_each_pair's_order": {"agree": 16, "disagree": 1, "too_close_to_tell": 4}, "mean_difference": -0.089, "mean_absolute_difference_as_percent_of_the_mean_size": 9.0, "mean_absolute_difference_in_changes_between_members_as_percent_of_their_mean_size": 44.7}, "one-shot HSE06 against r²SCAN+rVV10": {"on_each_member's_sign": {"agree": 7, "disagree": 0}, "on_each_pair's_order": {"agree": 18, "disagree": 1, "too_close_to_tell": 2}, "mean_difference": -0.0737, "mean_absolute_difference_as_percent_of_the_mean_size": 7.2, "mean_absolute_difference_in_changes_between_members_as_percent_of_their_mean_size": 25.9}, "HSE06 against r²SCAN+rVV10": {"on_each_member's_sign": {"agree": 7, "disagree": 0}, "on_each_pair's_order": {"agree": 18, "disagree": 1, "too_close_to_tell": 2}, "mean_difference": -0.0743, "mean_absolute_difference_as_percent_of_the_mean_size": 7.2, "mean_absolute_difference_in_changes_between_members_as_percent_of_their_mean_size": 27.5}}}, {"quantity": "the mean surface stress, in N/m", "methods_and_checks": ["Single points, in VASP unless another code is named, on r²SCAN+rVV10 structures that the learned potential PET-MAD searched, at 0 K with static nuclei. One-shot HSE06 is HSE06's energy and levels on r²SCAN+rVV10's orbitals, without self-consistency. It hasn't been checked against measurements. A search with twice the effort, from another seed, found a lower form, by over 0.02 J/m², in 3 of 34 films with an ending or moved ions that keep their phase. The largest gain was 0.09 J/m², or 8% of their mean surface energy. The records give the forms so found, but a film with no such start may have missed as much."], "members": [{"member": "monoclinic (P2₁/c), (-101)", "r²SCAN+rVV10": 1.28}, {"member": "monoclinic (P2₁/c), (011)", "r²SCAN+rVV10": 0.74}, {"member": "monoclinic (P2₁/c), (110)", "r²SCAN+rVV10": -0.83}, {"member": "polar orthorhombic (Pca2₁), (011)", "note": "A film that we count as having left this phase is 0.30 J/m² lower in r²SCAN+rVV10. Its faces have over 11 μC/cm² of uncancelled charge. Any faces with which it leaves its phase are passed over, so its faces needn't be those that it has at other thicknesses. The bare film that its change counts from is only metastable, 0.35 J/m² over one that has left the phase, in r²SCAN+rVV10."}, {"member": "polar orthorhombic (Pca2₁), (101)", "note": "A film that we count as having left this phase is 0.14 J/m² lower in r²SCAN+rVV10. Its faces have over 11 μC/cm² of uncancelled charge. Any faces with which it leaves its phase are passed over, so its faces needn't be those that it has at other thicknesses. The bare film that its change counts from is only metastable, 0.21 J/m² over one that has left the phase, in r²SCAN+rVV10."}, {"member": "polar orthorhombic (Pca2₁), (110)", "r²SCAN+rVV10": -1.26}, {"member": "tetragonal (P4₂/nmc), (100)", "note": "A film that we count as having left this phase is 0.11 J/m² lower in r²SCAN+rVV10. Any faces with which it leaves its phase are passed over, so its faces needn't be those that it has at other thicknesses. The bare film that its change counts from is only metastable, 0.30 J/m² over one that has left the phase, in r²SCAN+rVV10.", "r²SCAN+rVV10": 4.83}, {"member": "tetragonal (P4₂/nmc), (112)", "note": "A film that we count as having left this phase is 0.07 J/m² lower in r²SCAN+rVV10.", "r²SCAN+rVV10": 2.52}]}, {"quantity": "the vacuum's level beside the polarisation's negative face, over that beside its positive one, in eV", "methods_and_checks": ["Single points, in VASP unless another code is named, on r²SCAN+rVV10 structures that the learned potential PET-MAD searched, at 0 K with static nuclei. One-shot HSE06 is HSE06's energy and levels on r²SCAN+rVV10's orbitals, without self-consistency. It hasn't been checked against measurements. A search with twice the effort, from another seed, found a lower form, by over 0.02 J/m², in 3 of 34 films with an ending or moved ions that keep their phase. The largest gain was 0.09 J/m², or 8% of their mean surface energy. The records give the forms so found, but a film with no such start may have missed as much. With hydrogen on the faces, the levels depend on which of several nearly tied arrangements is lowest. In 33 of our first 94 watered films with several forms, those within 0.1 eV of each other differed by over 0.5 eV in the vacuum's step, and by up to 1.9 eV, or 30% of an ionisation energy."], "members": [{"member": "polar orthorhombic (Pca2₁), (011)", "note": "A film that we count as having left this phase is 0.30 J/m² lower in r²SCAN+rVV10. Its faces have over 11 μC/cm² of uncancelled charge. Any faces with which it leaves its phase are passed over, so its faces needn't be those that it has at other thicknesses. The bare film that its change counts from is only metastable, 0.35 J/m² over one that has left the phase, in r²SCAN+rVV10.", "r²SCAN+rVV10": 1.13, "r²SCAN": 1.13, "PBEsol": 1.04, "LDA": 1.04}, {"member": "polar orthorhombic (Pca2₁), (101)", "note": "A film that we count as having left this phase is 0.14 J/m² lower in r²SCAN+rVV10. Its faces have over 11 μC/cm² of uncancelled charge. Any faces with which it leaves its phase are passed over, so its faces needn't be those that it has at other thicknesses. The bare film that its change counts from is only metastable, 0.21 J/m² over one that has left the phase, in r²SCAN+rVV10.", "r²SCAN+rVV10": 1.6, "r²SCAN": 1.61, "PBEsol": 1.5, "LDA": 1.52}], "agreement": {"margin": 0.05, "all methods": {"on_each_member's_sign": {"agree": 2, "disagree": 0}, "on_each_pair's_order": {"agree": 1, "disagree": 0}}, "r²SCAN against r²SCAN+rVV10": {"on_each_member's_sign": {"agree": 2, "disagree": 0}, "on_each_pair's_order": {"agree": 1, "disagree": 0}, "mean_difference": 0.005, "mean_absolute_difference_as_percent_of_the_mean_size": 0.4, "mean_absolute_difference_in_changes_between_members_as_percent_of_their_mean_size": 2.1}, "PBEsol against r²SCAN+rVV10": {"on_each_member's_sign": {"agree": 2, "disagree": 0}, "on_each_pair's_order": {"agree": 1, "disagree": 0}, "mean_difference": -0.095, "mean_absolute_difference_as_percent_of_the_mean_size": 7.0, "mean_absolute_difference_in_changes_between_members_as_percent_of_their_mean_size": 2.1}, "LDA against r²SCAN+rVV10": {"on_each_member's_sign": {"agree": 2, "disagree": 0}, "on_each_pair's_order": {"agree": 1, "disagree": 0}, "mean_difference": -0.085, "mean_absolute_difference_as_percent_of_the_mean_size": 6.2, "mean_absolute_difference_in_changes_between_members_as_percent_of_their_mean_size": 2.1}}}, {"quantity": "the polar shift in the film's middle, as a percentage of the crystal's", "methods_and_checks": ["Single points, in VASP unless another code is named, on r²SCAN+rVV10 structures that the learned potential PET-MAD searched, at 0 K with static nuclei. One-shot HSE06 is HSE06's energy and levels on r²SCAN+rVV10's orbitals, without self-consistency. It hasn't been checked against measurements. A search with twice the effort, from another seed, found a lower form, by over 0.02 J/m², in 3 of 34 films with an ending or moved ions that keep their phase. The largest gain was 0.09 J/m², or 8% of their mean surface energy. The records give the forms so found, but a film with no such start may have missed as much. With hydrogen on the faces, the levels depend on which of several nearly tied arrangements is lowest. In 33 of our first 94 watered films with several forms, those within 0.1 eV of each other differed by over 0.5 eV in the vacuum's step, and by up to 1.9 eV, or 30% of an ionisation energy."], "members": [{"member": "polar orthorhombic (Pca2₁), (011)", "note": "A film that we count as having left this phase is 0.30 J/m² lower in r²SCAN+rVV10. Its faces have over 11 μC/cm² of uncancelled charge. Any faces with which it leaves its phase are passed over, so its faces needn't be those that it has at other thicknesses. The bare film that its change counts from is only metastable, 0.35 J/m² over one that has left the phase, in r²SCAN+rVV10.", "r²SCAN+rVV10": 37.0}, {"member": "polar orthorhombic (Pca2₁), (101)", "note": "A film that we count as having left this phase is 0.14 J/m² lower in r²SCAN+rVV10. Its faces have over 11 μC/cm² of uncancelled charge. Any faces with which it leaves its phase are passed over, so its faces needn't be those that it has at other thicknesses. The bare film that its change counts from is only metastable, 0.21 J/m² over one that has left the phase, in r²SCAN+rVV10.", "r²SCAN+rVV10": 59.0}, {"member": "polar orthorhombic (Pca2₁), (110)", "r²SCAN+rVV10": 99.0}]}]}